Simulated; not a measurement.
{"formula": "GdIrSi3", "space_group": "I4mm", "property": "altermagnetism and spin splitting", "method": {"name": "r²SCAN", "program": "dft", "known_error": "Its classing of a given order agreed with a second analysis for all 137 antiferromagnets in our tests, so it is as sure as the calculated order and structure."}, "notes": ["The values leave out spin–orbit coupling.", "The remaining notes are on the crystal's structure and ground state.", "r²SCAN can choose the wrong magnetic order in a metal."], "structure": {"cell": {"a": 4.189, "c": 9.799}, "sites": [["Gd", "2a", 0, 0, 0], ["Ir", "2a", 0, 0, 0.344], ["Si", "2a", 0, 0, 0.5821], ["Si", "4b", 0, 0.5, 0.2328]], "relaxed_in": "r²SCAN", "starting_structure": "a calculated one from the Materials Project"}, "values": {"is_altermagnet": false, "largest_spin_moment_within_a_sphere_μB": 7.04}, "ground_state": {"method": "r²SCAN", "program": "dft", "energy_above_hull_meV_per_atom": 0, "magnetic_order": "antiferromagnetic"}, "notes_on_the_results": {"notes": ["In the calculated order, spins are parallel out to 4.19 Å, and opposed in all of the Gd–Gd pairs at 5.73 Å and in none at 5.92 Å. The real crystal's pattern can be another.", "It isn't an altermagnet, since a translation takes one spin's atoms to the other's, which makes the two spins' bands the same at every k-point. None of the orders that were searched is one."]}}